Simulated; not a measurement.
{"formula": "C15H9ClO", "space_group": "P2_1", "property": "orbital make-up of the electronic states", "method": {"name": "r²SCAN+rVV10, with Löwdin's projections of the states", "program": "our DFT code", "known_error": "In our tests on 61 crystals, our DFT code and VASP agreed within 0.05 eV on a centre and 1 point on a share nine times in ten, but another choice of orbitals often changes a share by 10 to 60% of itself, and typically moves a centre by 0.1 eV, or by 0.3 for an early metal's d and 0.7 for a metal's p."}, "notes": ["Our DFT code projects the states on free atoms' orbitals, made orthogonal by Löwdin's method, and our own script averages over energy, so counts and shares are approximate.", "A shell's centre is the mean energy of the middle 80% of its filled states, over all its element's atoms, and its marks are the means around their 10% and 90% points. Its count includes its share of the bonds, so a formally empty shell has one too.", "Energies are from the valence-band top, and states are counted down to −12 eV. A shell may have gaps between its marks, so its centre is a mean and needn't be a level. Weight in a distant band can pull a mark far out, and the centre too.", "The shares of the highest filled and the lowest empty state are means over any states that are degenerate with them. Those within 0.3 eV can differ, since a flatter band nearby can outweigh that state.", "The rest of the states lies in shells that aren't named, such as most elements' outer s, or in no orbital, as between the atoms."], "caution": "Some of these results are doubtful; see the notes after them.", "values": {"filled_shells": {"C 2p": {"electrons_per_atom": 2.8, "centre_eV": -4.97, "lower_mark_eV": -9.7, "upper_mark_eV": -1.1}, "H 1s": {"electrons_per_atom": 0.7, "centre_eV": -6.1, "lower_mark_eV": -10.1, "upper_mark_eV": -3.4}, "O 2p": {"electrons_per_atom": 4.6, "centre_eV": -3.57, "lower_mark_eV": -6.8, "upper_mark_eV": -0.7}, "Cl 3p": {"electrons_per_atom": 5.1, "centre_eV": -3.74, "lower_mark_eV": -7.1, "upper_mark_eV": -2.0}}, "shares_within_0.3_eV_of_the_valence_band_top_percent": {"C 2p": 95, "O 2p": 2, "Cl 3p": 2, "the rest": 1}, "shares_within_0.3_eV_of_the_conduction_band_bottom_percent": {"C 2p": 80, "O 2p": 17, "Cl 3p": 1, "the rest": 2}, "shares_of_the_highest_filled_state_percent": {"C 2p": 97, "O 2p": 2, "Cl 3p": 1, "the rest": 1}, "shares_of_the_lowest_empty_state_percent": {"C 2p": 79, "O 2p": 18, "Cl 3p": 1, "the rest": 2}}, "structure": {"cell": {"a": 3.763, "b": 10.383, "c": 13.434, "beta": 90.79}, "sites": [["C", "2a", 0.0373, 0, 0.2967], ["C", "2a", 0.0496, 0.1418, 0.3139], ["C", "2a", 0.0587, 0.7226, 0.8585], ["C", "2a", 0.0656, 0.733, 0.3116], ["C", "2a", 0.082, 0.2914, 0.772], ["C", "2a", 0.0775, 0.7397, 0.7553], ["C", "2a", 0.1002, 0.4262, 0.7804], ["C", "2a", 0.1767, 0.8174, 0.9238], ["C", "2a", 0.1868, 0.9398, 0.3808], ["C", "2a", 0.1972, 0.165, 0.4052], ["C", "2a", 0.2032, 0.8081, 0.3897], ["C", "2a", 0.217, 0.8554, 0.7189], ["C", "2a", 0.3012, 0.0425, 0.4522], ["C", "2a", 0.3224, 0.9292, 0.8851], ["C", "2a", 0.3433, 0.9495, 0.7832], ["H", "2a", 0.061, 0.1364, 0.1115], ["H", "2a", 0.0717, 0.6291, 0.3183], ["H", "2a", 0.156, 0.8049, 1.0036], ["H", "2a", 0.1918, 0.2326, 0.8317], ["H", "2a", 0.228, 0.4687, 0.8452], ["H", "2a", 0.2465, 0.2588, 0.4374], ["H", "2a", 0.2377, 0.8716, 0.6395], ["H", "2a", 0.3185, 0.762, 0.4547], ["H", "2a", 0.4593, 0.037, 0.7543], ["O", "2a", 0.4559, 0.0265, 0.5319], ["Cl", "2a", 0.4847, 0.0468, 0.9657]], "relaxed_in": "r²SCAN+rVV10", "starting_structure": "a measured one from the Crystallography Open Database"}, "ground_state": {"method": "r²SCAN+rVV10", "program": "our DFT code", "energy_above_hull_meV_per_atom": 230, "magnetic_order": "none"}, "notes_on_the_results": {"notes": ["What a shell has below the lowest energy that is counted, as in the 2s bands of N, O and F, is left out, so its count can be short. That limit may run through a band here, so the marks and centres of H 1s may depend on it.", "The remaining notes are on the crystal's structure and ground state.", "Its volume ends 6% smaller than in the measured structure from which it began. The calculation leaves out thermal and zero-point expansion.", "In our tests on crystals of molecules, so narrow a gap in r²SCAN+rVV10 was typically 25 to 40% narrower than HSE06's, which may itself be too narrow."]}, "run_times": {"this_property": ["Our DFT code, r²SCAN+rVV10 single point with density of states (52 atoms, 63 k-points, 450-point k-mesh for the density of states): 2.9 min on 16 vCPUs (AMD EPYC)."]}}